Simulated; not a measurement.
{"material": "amorphous SiO₂/largely crystalline HfO₂ with an oxide layer of 50% Ba and 50% Nb", "family": "dipole layers between amorphous silica and largely crystalline hafnia", "design": {"dopant": "Ba", "codopant": "Nb", "share": 50}, "added_cations_1e14_per_cm2": {"Ba": 3.63, "Nb": 3.63}, "method": "Learned potentials made this structure. NEP89 quenched the two films, and PET-MAD relaxed them, and then, with every mass set to 25 u, melted the middle of the stack at 5000 K, held it at 3200 K for 4.5 ps, cooled it to 1400 K in 9 ps and then to 100 K, and relaxed it. r²SCAN at 500 eV (PAW, Γ point, dipole correction) then relaxed it for up to 12 steps, towards 0.12 eV/Å. Atoms tagged 0 stayed where the potentials put them, and those tagged 2 moved as one body. The undoped stacks' and crystalline oxides' values were calculated beforehand in the DFT code, with the same PAW files. A threshold shift is the vacuum step of a blank, which is the same stack with a layer of HfO₂, less this stack's.", "check_against_measurements": "This method missed its check: for six elements, differences between mean shifts were 0.32 V off, where 0.25 was allowed and predicting no change gives 0.44. That supports a large change's direction, and not its size. The other quantities are unchecked. No measured shift was compared for Ba. No measured shift was compared for Nb.", "limits": "There is no silicon channel, gate metal or fixed charge, and the layer was put at the interface by hand. The potentials have no explicit long-range electrostatics. PET-MAD's energies favour large dipoles more than r²SCAN's do, so it probably exaggerates differences between layers. The slab's free faces can set its gap. The melt's height is fixed by an assumed volume for each oxide, which the added thickness mostly repeats.", "note": "This is one small glass. Its step scatters from glass to glass by 0.6 to 1.2 V, depending on the layer, so only the mean of many is a prediction. A state's shares are as the DFT code divides it among the atoms, and another division would give other shares.", "zero_of_the_shifts": "The blank only adds HfO₂ to HfO₂, which should shift nothing, yet its vacuum step lies 0.26 ± 0.05 V from that of the stack with no layer, for an unknown cause. So the zero of these shifts is unsure by about that much, and those from the blank were mostly more negative than the measured ones.", "threshold_shift_of_all_cells_V": {"mean": -0.804, "standard_error": 0.074, "cells": 128, "mean_from_the_stack_with_no_layer": -0.539}, "r2SCAN": {"vacuum_step_hafnia_less_silica_eV": -0.602, "slab_gap_eV": 2.876, "highest_filled_state_shares": {"O": 0.95, "Si": 0.0, "Hf": 0.05, "Nb": 0.0, "Ba": 0.0}, "lowest_empty_state_shares": {"O": 0.32, "Si": 0.02, "Hf": 0.02, "Nb": 0.64, "Ba": 0.01}, "threshold_shift_V": -1.256, "largest_force_left_eV_per_angstrom": 0.112, "dopants": {"Ba": {"effective_coordination_number": 5.4, "oxygen_bond_angstrom": 2.716, "share_of_its_oxygens_on_Si": 0.68, "share_of_its_oxygens_on_Hf": 0.36}, "Nb": {"effective_coordination_number": 4.25, "oxygen_bond_angstrom": 1.897, "share_of_its_oxygens_on_Si": 0.33, "share_of_its_oxygens_on_Hf": 0.61}}, "Si_O_Si_bridges": 41, "oxygens_on_one_Si": 14, "O_O_bonds": 0}, "structure_from_the_learned_potentials": {"cell_angstrom": [10.5, 10.5, 30.0], "elements": "O O Si O Si O O O O O Si Si O O O O O O O Si O O Si O O O O O Si O O O O Si O Si O Si O O Si O O O Si O O O Si O Si Si Si Si Si O O O O O O O O O Si Si Si Si O Si O Si Hf O O O Hf Hf O O O O O O Hf Hf O O O O O O O O O O O O O O O Hf Hf O O Hf Hf O O Hf Hf O O O Hf O O Hf Hf Hf O Hf O O O O O Hf O O Hf Hf O Hf O O O O Hf Hf O O Hf Hf Nb Nb O O O O Ba O O O Ba Ba Ba O Nb O O O O O Nb O", "tags": "0001001101111000001110110011010100000101011001001011111111001111100000001122122121212221211112212222221121111222212211221121211222112111121211121111111111111111111111", "positions_angstrom": [[3.497, 2.172, 6.378], [4.709, 10.22, 8.705], [0.591, 2.062, 8.74], [7.499, 2.645, 9.35], [2.102, 1.363, 6.388], [1.678, 7.81, 5.28], [0.637, 2.063, 10.346], [2.183, 3.839, 11.218], [9.574, 1.588, 8.396], [7.716, 3.758, 15.662], [6.602, 3.875, 9.826], [3.68, 5.873, 13.482], [5.306, 3.331, 10.772], [1.025, 2.388, 5.722], [9.637, 4.157, 6.471], [4.038, 8.484, 5.932], [7.383, 0.137, 8.347], [5.687, 0.768, 6.538], [4.781, 8.286, 10.81], [2.014, 5.452, 11.008], [8.73, 7.096, 10.661], [10.448, 8.305, 9.013], [4.523, 1.031, 9.693], [7.229, 4.499, 11.283], [1.365, 6.654, 7.66], [8.922, 6.267, 8.091], [8.542, 0.679, 10.704], [2.357, 8.123, 9.925], [2.509, 8.99, 6.038], [7.61, 9.755, 16.707], [2.26, 10.498, 5.513], [3.09, 1.44, 10.29], [4.19, 7.248, 8.309], [8.236, 1.189, 9.215], [9.948, 6.637, 5.745], [6.011, 10.142, 7.679], [7.526, 5.428, 6.051], [3.806, 7.404, 9.865], [5.747, 3.474, 6.453], [2.443, 2.183, 15.882], [4.978, 2.168, 6.992], [4.362, 7.355, 13.462], [4.857, 4.878, 12.884], [4.911, 2.234, 8.635], [9.001, 5.64, 6.6], [5.888, 9.343, 12.968], [5.216, 6.1, 6.413], [1.629, 1.094, 7.936], [5.934, 3.897, 12.206], [0.963, 3.523, 8.1], [4.762, 9.588, 11.811], [9.718, 6.848, 9.484], [2.591, 0.704, 16.594], [2.033, 2.249, 11.173], [5.695, 8.092, 14.044], [3.442, 5.887, 10.315], [0.616, 5.909, 10.252], [1.22, 0.497, 17.496], [6.573, 4.87, 8.506], [2.074, 9.091, 7.591], [6.981, 7.21, 14.202], [5.272, 0.43, 11.027], [6.534, 2.88, 13.335], [4.899, 2.798, 20.358], [0.914, 2.623, 15.317], [6.244, 4.941, 6.898], [4.938, 7.596, 6.94], [1.471, 7.997, 8.586], [6.199, 8.6, 7.213], [1.042, 6.544, 6.062], [1.518, 5.007, 5.778], [0.704, 3.779, 6.497], [9.733, 9.253, 20.564], [7.3, 3.411, 18.63], [6.38, 6.548, 22.905], [9.88, 4.026, 22.715], [6.55, 4.167, 20.451], [8.13, 5.433, 23.197], [8.126, 9.312, 24.651], [8.15, 8.259, 19.544], [6.38, 4.024, 22.713], [8.125, 5.27, 21.077], [2.88, 6.548, 22.906], [0.355, 1.04, 15.049], [4.629, 5.434, 23.197], [1.128, 0.186, 23.183], [8.133, 6.873, 24.717], [8.058, 2.708, 20.88], [9.879, 1.305, 22.897], [1.163, 5.246, 21.013], [5.879, 5.616, 18.848], [8.036, 10.476, 20.963], [4.584, 5.164, 21.099], [4.627, 9.313, 24.655], [4.63, 6.873, 24.72], [9.884, 5.188, 18.973], [6.377, 9.276, 22.701], [4.628, 4.059, 24.666], [9.88, 6.551, 22.895], [4.627, 1.618, 24.712], [9.88, 9.279, 22.699], [6.38, 8.023, 24.287], [0.851, 1.316, 19.441], [4.761, 10.417, 20.923], [2.88, 9.274, 22.701], [9.366, 7.277, 17.994], [9.813, 4.024, 20.642], [3.005, 4.92, 19.099], [3.906, 0.366, 17.518], [1.128, 5.434, 23.196], [9.88, 8.021, 24.282], [1.13, 4.06, 24.668], [1.129, 1.617, 24.714], [9.857, 8.659, 16.641], [2.88, 8.022, 24.288], [2.878, 1.3, 22.895], [0.175, 7.77, 19.69], [4.493, 1.101, 19.437], [9.879, 2.767, 24.295], [6.379, 2.766, 24.293], [0.728, 6.568, 17.366], [8.934, 3.944, 17.401], [8.128, 4.059, 24.669], [1.011, 2.765, 20.88], [2.878, 4.024, 22.712], [5.328, 7.666, 20.889], [0.595, 9.201, 13.351], [4.628, 0.184, 23.181], [1.124, 6.872, 24.717], [6.379, 1.301, 22.899], [8.079, 1.529, 19.256], [2.866, 3.681, 20.634], [8.129, 1.617, 24.715], [9.693, 0.093, 16.603], [0.852, 10.48, 20.893], [8.42, 5.893, 16.966], [9.613, 0.089, 18.843], [1.128, 9.312, 24.654], [1.43, 6.249, 19.147], [8.129, 0.187, 23.182], [6.358, 0.512, 18.827], [2.723, 2.018, 19.278], [6.426, 9.204, 20.332], [2.879, 2.766, 24.291], [5.843, 9.803, 16.946], [4.518, 6.548, 19.706], [5.81, 1.143, 15.948], [2.276, 5.996, 12.558], [9.846, 2.647, 19.008], [3.323, 9.824, 12.535], [5.915, 5.647, 16.141], [8.426, 1.706, 16.992], [5.258, 8.692, 15.528], [3.298, 5.497, 14.967], [8.536, 8.987, 12.172], [0.722, 6.03, 14.937], [9.296, 2.666, 12.311], [2.611, 10.104, 15.372], [7.192, 2.025, 15.12], [0.16, 3.435, 16.514], [5.58, 8.638, 18.432], [3.016, 7.494, 19.134], [8.367, 0.906, 14.331], [0.665, 3.528, 14.03], [1.856, 10.385, 13.641], [1.731, 1.517, 12.578]]}, "structure_after_r2SCAN": {"cell_angstrom": [10.5, 10.5, 30.0], "elements": "O O Si O Si O O O O O Si Si O O O O O O O Si O O Si O O O O O Si O O O O Si O Si O Si O O Si O O O Si O O O Si O Si Si Si Si Si O O O O O O O O O Si Si Si Si O Si O Si Hf O O O Hf Hf O O O O O O Hf Hf O O O O O O O O O O O O O O O Hf Hf O O Hf Hf O O Hf Hf O O O Hf O O Hf Hf Hf O Hf O O O O O Hf O O Hf Hf O Hf O O O O Hf Hf O O Hf Hf Nb Nb O O O O Ba O O O Ba Ba Ba O Nb O O O O O Nb O", "tags": "0001001101111000001110110011010100000101011001001011111111001111100000001122122121212221211112212222221121111222212211221121211222112111121211121111111111111111111111", "positions_angstrom": [[3.497, 2.172, 6.378], [4.709, 10.22, 8.705], [0.591, 2.062, 8.74], [7.5, 2.65, 9.415], [2.102, 1.363, 6.388], [1.678, 7.81, 5.28], [0.618, 2.086, 10.345], [2.213, 3.891, 11.085], [9.574, 1.588, 8.396], [7.512, 3.932, 15.373], [6.574, 3.892, 9.822], [3.579, 5.933, 13.412], [5.226, 3.408, 10.709], [1.025, 2.388, 5.722], [9.637, 4.157, 6.471], [4.038, 8.484, 5.932], [7.383, 0.137, 8.347], [5.687, 0.768, 6.538], [4.795, 8.345, 10.778], [2.014, 5.489, 10.918], [8.751, 7.055, 10.675], [10.448, 8.305, 9.013], [4.487, 1.04, 9.665], [7.149, 4.554, 11.275], [1.365, 6.654, 7.66], [8.922, 6.267, 8.091], [8.546, 0.651, 10.69], [2.358, 8.143, 9.921], [2.509, 8.99, 6.038], [7.343, 9.97, 16.602], [2.26, 10.498, 5.513], [3.046, 1.459, 10.216], [4.19, 7.248, 8.309], [8.236, 1.189, 9.215], [9.948, 6.637, 5.745], [6.011, 10.142, 7.679], [7.526, 5.428, 6.051], [3.816, 7.446, 9.859], [5.747, 3.474, 6.453], [2.31, 2.412, 15.643], [4.978, 2.168, 6.992], [4.327, 7.377, 13.353], [4.752, 4.876, 12.894], [4.911, 2.234, 8.635], [9.001, 5.64, 6.6], [5.801, 9.449, 12.942], [5.216, 6.1, 6.413], [1.629, 1.094, 7.936], [5.831, 3.942, 12.156], [0.963, 3.523, 8.1], [4.695, 9.654, 11.772], [9.726, 6.846, 9.477], [2.396, 0.944, 16.388], [2.039, 2.315, 11.114], [5.609, 8.172, 13.974], [3.469, 5.926, 10.291], [0.619, 5.924, 10.165], [0.996, 0.784, 17.229], [6.573, 4.87, 8.506], [2.074, 9.091, 7.591], [6.923, 7.338, 14.108], [5.23, 0.499, 11.012], [6.419, 2.836, 13.188], [4.687, 3.227, 20.021], [0.802, 2.833, 15.032], [6.244, 4.941, 6.898], [4.938, 7.596, 6.94], [1.471, 7.997, 8.586], [6.199, 8.6, 7.213], [1.042, 6.544, 6.062], [1.518, 5.007, 5.778], [0.704, 3.779, 6.497], [9.505, 9.626, 20.23], [7.049, 3.765, 18.276], [6.156, 6.97, 22.566], [9.656, 4.448, 22.376], [6.311, 4.604, 20.118], [7.906, 5.855, 22.858], [7.902, 9.734, 24.312], [7.878, 8.619, 19.296], [6.156, 4.446, 22.374], [7.913, 5.676, 20.737], [2.655, 6.97, 22.567], [0.263, 1.249, 14.735], [4.405, 5.856, 22.858], [0.904, 0.608, 22.844], [7.909, 7.295, 24.378], [7.824, 3.117, 20.543], [9.655, 1.727, 22.558], [0.948, 5.66, 20.654], [5.697, 6.047, 18.596], [7.814, 10.874, 20.655], [4.355, 5.601, 20.757], [4.403, 9.735, 24.315], [4.406, 7.295, 24.381], [9.641, 5.532, 18.632], [6.153, 9.698, 22.362], [4.404, 4.481, 24.327], [9.656, 6.973, 22.556], [4.403, 2.039, 24.372], [9.656, 9.701, 22.36], [6.156, 8.445, 23.948], [0.64, 1.698, 19.134], [4.519, 10.841, 20.642], [2.655, 9.696, 22.361], [9.079, 7.577, 17.683], [9.587, 4.403, 20.317], [2.817, 5.367, 18.744], [3.687, 0.626, 17.335], [0.904, 5.856, 22.856], [9.656, 8.443, 23.943], [0.906, 4.482, 24.328], [0.905, 2.039, 24.374], [9.606, 8.954, 16.307], [2.655, 8.444, 23.949], [2.654, 1.722, 22.556], [-0.099, 8.136, 19.325], [4.279, 1.513, 19.16], [9.655, 3.189, 23.956], [6.155, 3.188, 23.954], [0.461, 6.896, 17.028], [8.739, 4.232, 17.102], [7.904, 4.481, 24.33], [0.804, 3.177, 20.538], [2.654, 4.446, 22.373], [4.953, 8.103, 20.693], [0.475, 9.301, 13.188], [4.404, 0.606, 22.842], [0.9, 7.294, 24.378], [6.155, 1.723, 22.56], [7.833, 1.859, 18.982], [2.659, 4.124, 20.288], [7.905, 2.039, 24.376], [9.467, 0.364, 16.28], [0.622, 10.874, 20.575], [8.194, 6.152, 16.644], [9.384, 0.436, 18.551], [0.904, 9.734, 24.314], [1.213, 6.662, 18.803], [7.905, 0.609, 22.843], [6.11, 0.793, 18.574], [2.511, 2.426, 18.95], [6.178, 9.566, 20.127], [2.655, 3.188, 23.952], [5.58, 9.999, 16.776], [4.294, 7.053, 19.369], [5.567, 1.31, 15.729], [2.217, 6.062, 12.453], [9.598, 2.988, 18.711], [3.229, 9.845, 12.433], [5.658, 5.682, 16.015], [8.169, 1.958, 16.772], [5.077, 8.775, 15.416], [3.112, 5.632, 14.885], [8.436, 8.974, 12.159], [0.525, 6.256, 14.648], [9.186, 2.689, 12.224], [2.48, 10.272, 15.234], [7.042, 2.132, 15.009], [-0.048, 3.619, 16.191], [5.278, 8.848, 18.28], [2.744, 7.947, 18.817], [8.278, 0.93, 14.365], [0.571, 3.738, 13.739], [1.752, 10.476, 13.505], [1.822, 1.652, 12.551]]}, "run_times": ["melt and quench of 2 cells with the learned potential PET-MAD, 64 runs (166 atoms): 2,887 to 5,037 s each on 4 vCPUs (AMD EPYC, Intel Xeon).", "r²SCAN relaxation, 128 runs (166 atoms): 111 to 1,310 s each on 16 vCPUs (AMD EPYC, Intel Xeon).", "HSE06 single point, 4 runs (166 atoms): 377 to 458 s each on 16 vCPUs (AMD EPYC)."]}